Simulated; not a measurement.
{"material": "amorphous Ge₂₈Se₄₆Te₂₆", "family": "infrared chalcogenide glasses", "design": {"base": "Se", "second": "Ge", "second_percent": 28, "third": "Te", "third_percent": 26, "fourth": null, "fourth_percent": 0}, "nominal_atomic_percent": {"Ge": 28.0, "Se": 46.0, "Te": 26.0}, "method": "One cell of this glass, which learned potentials quenched from the melt and DFT then relaxed. One cell's values scatter about the glass's. The melts were cooled under a load, which was chosen to bring six trial glasses near their measured densities. So fast a quench leaves more disorder than a real glass has, and the composition may really crystallise or unmix. VASP then calculated the cells in r²SCAN+rVV10 at one k-point, without spin. A cell counts as relaxed if no force is over 0.15 eV/Å. A learned potential proposes how the ions follow a strain or a field, and directions in which it slides are pinned. That can leave one cell's modulus a fifth too high. The moduli are Voigt's averages, an upper bound. Neighbours are counted within 0.4 Å of the sum of their covalent radii but not across four-membered rings, and their means are over the atoms. The mean bond length averages each kind of bond's median. The formation energy is from the elements' crystals and molecules, whose runs had their own cutoff and k-meshes, with no correction. The electrons' responses are plain r²SCAN's. The spectrum is of independent electrons on a finer mesh, with the empty bands raised by HSE06's shift. Tauc's line is fitted where α is 100,000 to 400,000 per cm. The index is at 1550 nm, from that spectrum alone. The index leaves out the defects' absorption, below the Tauc gap or under 0.25 eV in r²SCAN. A nearly gapless cell's index can be a fifth from the others'.", "check_against_measurements": {"summary": "Against measurements on chalcogenide films and glasses, this method's mean error, and its root-mean-square error in a change, were: density 3% low and 4% (32 cases, and 1 with no value); Young's modulus 14% low and 20% (32 cases); index 7% high and 11% (18 cases); dielectric constant κ 4% high and 24% (8 cases, and 2 with no value); Tauc gap 22% low and 29% (27 cases). Over amorphous materials of all sorts, they were 1% high and 2% for 50 bond lengths, and 1% high and 13% for 53 coordination numbers. Between like materials the Tauc gap did no better than predicting no change. There were too few cases to judge dielectric constant κ. No formation energy or thermal conductivity was compared.", "properties": {"density": {"bar": "met", "least_change_taken_as_resolved": "10%"}, "Young's modulus": {"bar": "missed, with an error in a change of 20%, against a bar of 13% and 44% for predicting no change", "least_change_taken_as_resolved": "22%"}, "refractive index": {"bar": "missed, with an error in a change of 11%, against a bar of 3.5% and 22% for predicting no change", "least_change_taken_as_resolved": "13%"}, "mean bond length": {"bar": "missed, with an error in a change of 2.7% among films, against a bar of 2% and 22% for predicting no change", "least_change_taken_as_resolved": "4%"}, "mean coordination number": {"bar": "missed, with an error in a change of 13% (15% among films), against a bar of 10% and 69% for predicting no change", "least_change_taken_as_resolved": "17%"}}, "failed": {"Tauc gap, between like materials": "an error in a change of 29%, against a bar of 9% and 24% for predicting no change"}}, "atoms_in_the_cell": {"Ge": 28, "Se": 46, "Te": 26}, "density_g_per_cm3": 4.642, "youngs_modulus_gpa": 14.597, "mean_coordination": 2.54, "mean_bond_length_angstrom": 2.481, "formation_energy_ev_per_atom": -0.1, "static_dielectric_constant": 14.625, "refractive_index": 2.998, "tauc_gap_ev": 1.028, "bulk_modulus_gpa": 12.342, "shear_modulus_gpa": 5.602, "electronic_dielectric_constant": 8.458, "hse06_gap_between_levels_at_gamma_ev": 1.127, "failures": [], "structure_from_the_learned_potential": {"cubic_cell_side_angstrom": 14.714, "positions_angstrom": {"Ge": [[7.654, 3.385, 0.85], [5.415, 5.619, 5.15], [2.177, 11.641, 14.165], [8.262, 11.738, 10.071], [14.709, 5.328, 1.954], [11.808, 1.799, 7.959], [11.186, 11.51, 4.375], [2.826, 11.481, 5.612], [8.529, 6.979, 6.276], [13.896, 10.206, 6.441], [14.109, 13.613, 8.652], [7.442, 14.706, 0.13], [13.526, 3.65, 6.221], [2.311, 4.944, 4.831], [8.0, 6.397, 2.727], [7.703, 8.912, 9.004], [3.714, 1.86, 6.369], [9.051, 11.785, 1.574], [5.407, 13.364, 5.572], [2.491, 4.87, 14.021], [2.802, 9.058, 11.322], [3.739, 2.335, 11.003], [0.78, 8.213, 14.087], [9.638, 5.805, 9.899], [8.43, 12.306, 6.165], [6.018, 0.018, 8.813], [2.591, 5.564, 10.365], [1.031, 8.612, 8.362]], "Se": [[9.527, 2.549, 7.845], [14.613, 12.135, 10.44], [12.552, 1.515, 5.739], [1.188, 6.593, 3.573], [8.587, 6.894, 0.503], [6.013, 1.951, 7.515], [0.965, 3.089, 5.355], [9.234, 11.991, 12.256], [9.575, 2.511, 14.414], [4.053, 3.963, 9.309], [7.355, 4.925, 6.348], [8.942, 10.845, 3.767], [6.28, 10.436, 10.144], [9.244, 14.125, 1.545], [5.171, 11.21, 4.679], [7.564, 6.909, 10.282], [12.396, 12.348, 2.522], [0.551, 8.545, 11.728], [1.044, 4.927, 12.126], [9.585, 7.405, 4.165], [11.018, 5.979, 11.835], [8.274, 1.195, 12.955], [6.959, 8.69, 6.757], [10.815, 13.055, 6.062], [4.193, 7.141, 11.038], [8.222, 4.053, 3.039], [3.866, 10.371, 12.965], [3.524, 6.196, 6.49], [1.211, 8.957, 6.004], [6.178, 1.571, 1.359], [2.729, 10.042, 9.155], [3.586, 14.612, 4.769], [0.266, 10.387, 0.153], [9.685, 10.231, 8.918], [5.977, 12.973, 14.11], [9.239, 3.414, 9.99], [12.203, 9.425, 4.996], [5.219, 0.454, 11.041], [1.488, 3.674, 1.12], [4.857, 12.935, 7.884], [2.26, 0.562, 14.675], [13.477, 9.284, 8.597], [11.871, 14.417, 9.107], [8.324, 13.931, 9.101], [1.02, 6.237, 8.676], [7.488, 14.294, 5.117]], "Te": [[6.676, 5.387, 14.16], [1.477, 0.437, 8.494], [14.43, 12.729, 6.194], [0.88, 14.145, 1.753], [10.676, 6.876, 7.771], [1.156, 1.788, 10.866], [13.038, 0.745, 1.305], [11.693, 8.457, 11.888], [3.115, 7.266, 0.066], [1.651, 13.761, 12.679], [3.412, 12.109, 1.753], [6.9, 10.809, 0.437], [12.522, 4.094, 2.691], [4.386, 3.509, 3.979], [13.624, 2.597, 14.079], [13.256, 3.772, 8.814], [13.497, 6.818, 0.207], [4.415, 3.201, 13.424], [9.319, 9.553, 13.117], [12.18, 11.877, 11.297], [5.702, 7.42, 3.327], [12.32, 1.305, 11.982], [12.154, 5.477, 5.021], [1.64, 10.718, 3.333], [12.21, 13.649, 13.496], [11.277, 10.79, 0.633]]}}, "structure_relaxed_by_dft": {"cubic_cell_side_angstrom": 14.757, "positions_angstrom": {"Ge": [[7.664, 3.367, 0.775], [5.508, 5.693, 5.108], [2.234, 11.652, 14.24], [8.21, 11.755, 10.105], [0.023, 5.292, 1.989], [11.796, 1.827, 7.977], [11.207, 11.51, 4.418], [2.834, 11.423, 5.661], [8.628, 7.017, 6.185], [13.976, 10.268, 6.439], [14.138, 13.685, 8.647], [7.533, 14.706, 0.122], [13.595, 3.764, 6.32], [2.355, 4.99, 4.932], [8.111, 6.382, 2.614], [7.71, 8.923, 8.946], [3.775, 1.846, 6.387], [9.093, 11.828, 1.615], [5.389, 13.391, 5.652], [2.458, 4.895, 14.021], [2.813, 9.081, 11.413], [3.54, 2.292, 11.089], [0.787, 8.216, 14.17], [9.689, 5.853, 9.836], [8.419, 12.282, 6.195], [5.973, 0.042, 8.902], [2.561, 5.603, 10.394], [1.042, 8.661, 8.444]], "Se": [[9.443, 2.42, 7.993], [14.624, 12.173, 10.417], [12.61, 1.643, 5.761], [1.238, 6.583, 3.592], [8.728, 6.776, 0.384], [6.046, 1.955, 7.563], [1.074, 3.16, 5.674], [9.211, 11.963, 12.293], [9.635, 2.526, 14.444], [3.896, 3.917, 9.347], [7.461, 4.948, 6.258], [8.952, 10.852, 3.811], [6.246, 10.412, 10.087], [9.292, 14.164, 1.608], [5.197, 11.216, 4.768], [7.589, 6.906, 10.202], [12.335, 12.409, 2.537], [0.541, 8.673, 11.813], [0.996, 5.047, 12.143], [9.701, 7.391, 4.061], [11.081, 6.027, 11.776], [8.432, 1.116, 12.999], [7.034, 8.722, 6.661], [10.826, 13.014, 6.151], [4.195, 7.154, 11.076], [8.187, 4.033, 2.988], [3.941, 10.353, 13.052], [3.659, 6.333, 6.465], [1.293, 9.028, 6.084], [6.21, 1.543, 1.282], [2.743, 10.075, 9.244], [3.629, 14.682, 4.77], [0.326, 10.375, 0.214], [9.687, 10.247, 8.972], [6.042, 12.985, 14.138], [9.33, 3.455, 10.067], [12.318, 9.441, 4.968], [5.177, 0.5, 11.108], [1.45, 3.639, 1.037], [4.762, 13.034, 7.967], [2.314, 0.512, 14.62], [13.513, 9.331, 8.584], [11.854, 14.449, 9.064], [8.285, 13.99, 9.235], [1.018, 6.3, 8.686], [7.489, 14.303, 5.194]], "Te": [[6.677, 5.339, 14.108], [1.252, 0.714, 8.585], [14.49, 12.801, 6.181], [0.957, 14.274, 1.741], [10.73, 7.008, 7.752], [0.828, 1.624, 11.196], [13.148, 0.875, 1.171], [11.667, 8.519, 11.927], [3.112, 7.253, 0.102], [1.543, 13.712, 12.693], [3.395, 12.223, 1.83], [6.906, 10.871, 0.548], [12.706, 3.976, 2.849], [4.422, 3.558, 4.034], [13.706, 2.605, 13.898], [13.136, 3.845, 8.904], [13.551, 6.813, 0.291], [4.416, 3.297, 13.439], [9.286, 9.556, 13.209], [12.175, 11.865, 11.242], [5.829, 7.449, 3.234], [12.421, 1.19, 11.811], [12.271, 5.562, 5.041], [1.63, 10.758, 3.349], [12.283, 13.64, 13.411], [11.308, 10.795, 0.704]]}}, "run_times": ["melt and quench on a learned NEP in LAMMPS, and an anneal on PET-MAD-S 1.6, 6 runs (100 atoms): 914 to 1,133 s each on 4 vCPUs (AMD EPYC).", "r²SCAN+rVV10 relaxation in VASP, 6 runs (100 atoms): 544 to 2,265 s each on 16 vCPUs (AMD EPYC, Intel Xeon).", "r²SCAN response to a field in VASP, 3 runs (100 atoms): 1,851 to 3,055 s each on 16 vCPUs (AMD EPYC, Intel Xeon).", "r²SCAN+rVV10 force constants in VASP, 3 runs (100 atoms): 550 to 769 s each on 16 vCPUs (AMD EPYC, Intel Xeon).", "r²SCAN+rVV10 elastic constants in VASP, 6 runs (100 atoms): 871 to 1,412 s each on 16 vCPUs (AMD EPYC, Intel Xeon).", "HSE06 levels in VASP, 4 runs (100 atoms): 195 to 344 s each on 16 vCPUs (AMD EPYC, Intel Xeon).", "r²SCAN optical spectrum in VASP, 4 runs (100 atoms): 481 to 797 s each on 16 vCPUs (AMD EPYC, Intel Xeon).", "r²SCAN response to a field in VASP, with no result: 96 s on 16 vCPUs (AMD EPYC)."]}